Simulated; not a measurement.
{"formula": "Ba2P2O7", "space_group": "Pnma", "property": "spin–orbit splittings at the band edges", "method": {"name": "r²SCAN with spin–orbit coupling", "program": "dft", "known_error": "In our tests on 11 semiconductors with no atom heavier than tellurium, r²SCAN's split-off energies were typically 5% under the measured ones (in Carrier and Wei, arXiv:cond-mat/0403409), while its gaps are usually too narrow, and its spin splittings have had only one test against measurement (Sakano et al., arXiv:1205.3005)."}, "notes": ["The bands, and so the gap, were made self-consistent with spin–orbit coupling, with no atom moved.", "The crystal has an inversion, which with time reversal keeps every level twofold, so no band's spins are split.", "The remaining notes are on the crystal's structure and ground state.", "The gap in r²SCAN is typically 20 to 30% too narrow, by our tests."], "caution": "The crystal's structure or ground state is in some doubt; see the notes after the results.", "structure": {"cell": {"a": 9.314, "b": 5.622, "c": 13.87}, "sites": [["Ba", "4c", 0.1389, 0.25, 0.0826], ["Ba", "4c", 0.1582, 0.25, 0.7545], ["P", "4c", 0.0472, 0.25, 0.3147], ["P", "4c", 0.2814, 0.25, 0.4569], ["O", "4c", 0.1173, 0.25, 0.4213], ["O", "4c", 0.2736, 0.25, 0.5666], ["O", "4c", 0.3865, 0.25, 0.1687], ["O", "8d", 0.0963, 0.0258, 0.2623], ["O", "8d", 0.1443, 0.5266, 0.919]], "relaxed_in": "r²SCAN", "starting_structure": "a measured one from the Crystallography Open Database"}, "values": {"r²SCAN_gap_without_the_coupling_eV": 5.9, "r²SCAN_gap_with_the_coupling_eV": 5.9, "valence_top_at": "Γ", "conduction_bottom_at": "Γ", "valence_spin_splitting_meV": 0, "valence_spin_splitting_coefficient_α_eV_Å": 0, "conduction_spin_splitting_meV": 0, "conduction_spin_splitting_coefficient_α_eV_Å": 0}, "ground_state": {"method": "r²SCAN", "program": "dft", "energy_above_hull_meV_per_atom": 0, "magnetic_order": "none"}, "notes_on_the_results": {"notes": ["Without the coupling, neither edge is a threefold level that lies clear of the other bands, so no split-off energy is given.", "The remaining notes are on the crystal's structure and ground state.", "Learned potentials relaxed some other structures of this formula and put them higher, and DFT didn't calculate them, so one may still be lower."]}, "run_times": {"this_property": ["r²SCAN+SOC single point with band energies (44 atoms, 16 k-points, with a search for the band edges over many further k-points): 43 s on 16 vCPUs (AMD EPYC)."]}}